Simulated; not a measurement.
{"formula": "Tl2HgPuCl6", "space_group": "R3", "property": "relaxed structure and formation energy", "method": {"name": "r²SCAN+rVV10", "program": "dft", "known_error": "On compounds of Pa to Cm in our tests, with or without rVV10, it missed over 50 measured formation enthalpies by 0.07 to 0.08 eV per atom and 147 volumes by 2.2% on average."}, "notes": ["A learned potential took the relaxation's first steps, and DFT finished it. No distortion of lower symmetry was looked for, except any that an order of spins or orbitals brings, so the crystal may be unstable against one.", "The values with spin–orbit coupling rest on a further run, with no atom moved and the spins started along c. All the others leave it out. With Pa to Cm we haven't tested the coupling's effect on the formation energy against measurement, and it can differ much between functionals and between programs.", "The hull is built from a list of measured and predicted phases of these elements, in the same method. Most of those were relaxed by a learned potential and then loosely by DFT, which in a few left the potential's cell as it was.", "In our tests the cohesive energies of Th to Cm missed by up to 1 eV per atom.", "Without spin–orbit coupling, which lowers free atoms of Tl, Pb, Bi and Po, the cohesive energy is too high.", "The density takes Pu's mass number as 244.", "A label such as Tl1 counts that element's sites, in the structure's order.", "Our list of phases has no other structure of this formula, so none was compared.", "A partly filled 5f shell has several states in r²SCAN, and a calculation can end in one that is up to 0.1 eV per atom above the lowest, with another gap and another ranking of the magnetic orders.", "The moments on plutonium are the spins alone, without the orbital moment, which opposes the spin and is usually as large or larger. The real moments on plutonium, and their order, may be quite different, or they may vanish.", "Plutonium has no stable isotope, so this crystal is radioactive.", "r²SCAN+rVV10 can choose the wrong magnetic order, or give one to a crystal that really has none."], "caution": "Some of these results are doubtful; see the notes after them.", "values": {"formation_energy_eV_per_atom": -1.506, "energy_above_hull_meV_per_atom": 165, "cohesive_energy_eV_per_atom": 3.21, "band_gap_eV": 0.89, "gap_is_direct": false, "least_direct_gap_eV": 0.91, "density_g_per_cm3": 5.09, "volume_Å3_per_atom": 34.79, "magnetic_order": "ferromagnetic", "kind_of_order_is_decided_in_this_method": false, "net_moment_μB_per_formula_unit": 4.0, "formation_energy_with_spin_orbit_eV_per_atom": -1.475, "band_gap_with_spin_orbit_eV": 1.04, "dimensions_of_bonding": 3, "is_polar": true, "nearest_neighbours_Å": {"Pu–Cl": 2.6, "Tl–Cl": 3.12, "Tl–Hg": 3.43}, "neighbours": {"Tl1": "6 Cl at 3.21 Å and 1 Hg at 3.43 Å", "Tl2": "6 Cl (3 at 3.12 and 3 at 3.20 Å)", "Hg": "1 Tl at 3.43 Å", "Pu": "6 Cl at 2.60 Å [PuCl₆ octahedron]", "Cl1": "1 Pu at 2.60 Å and 2 Tl at 3.20 and 3.21 Å", "Cl2": "1 Pu at 2.60 Å and 2 Tl at 3.12 and 3.21 Å"}, "shortest_distances_of_other_pairs_Å": {"Tl–Pu": 3.99}, "lowest_mixture_of_other_formulas": [{"formula": "Tl2PuCl5", "space_group": "Pnma", "share_of_atoms": 0.8, "formation_energy_eV_per_atom": -1.904, "structure_is_from": "Alexandria"}, {"formula": "HgCl", "space_group": "I4/mmm", "share_of_atoms": 0.2, "formation_energy_eV_per_atom": -0.738, "structure_is_from": "the Materials Project"}], "energy_above_that_mixture_meV_per_atom": 165}, "structure": {"cell": {"a": 7.19, "c": 23.315}, "sites": [["Tl", "3a", 0, 0, 0], ["Tl", "3a", 0, 0, 0.4614], ["Hg", "3a", 0, 0, 0.147], ["Pu", "3a", 0, 0, 0.6325], ["Cl", "9b", 0.0934, 0.7684, 0.5658], ["Cl", "9b", 0.1045, 0.3421, 0.366]], "relaxed_in": "r²SCAN+rVV10", "before_relaxation": {"source": "a calculated one from the Alexandria database", "space_group": "R3", "cell": {"a": 7.92, "c": 21.68}, "sites": [["Tl", "3a", 0, 0, 0], ["Tl", "3a", 0, 0, 0.4714], ["Hg", "3a", 0, 0, 0.17], ["Pu", "3a", 0, 0, 0.6621], ["Cl", "9b", 0.0345, 0.7553, 0.5899], ["Cl", "9b", 0.0703, 0.3841, 0.3959]]}}, "notes_on_the_results": {"notes": ["Another state ties with parallel spins, which are shown by convention.", "The crystal's relaxation moved far from the starting structure.", "Through its 6 Cl, Tl1 shares edges with 3 Pu, and corners with 6 Tl (Tl–Cl–Tl 108 to 162°). Through its 6 Cl, Tl2 shares a face with 1 Pu, and corners with 6 Tl (Tl–Cl–Tl 108 to 162°) and 3 Pu. Through its 6 Cl, Pu shares a face with 1 Tl, edges with 3 Tl, and corners with 3 Tl. That count leaves out Hg.", "The formation energy is relative to hcp Tl, solid Hg, distorted δ-Pu (not its usual form, antiferromagnetic in r²SCAN+rVV10, unlike the real metal) and Cl₂ molecules.", "The magnetic order is undecided, since the lowest states are too close to rank with confidence. The spins lie 7.2 Å or more apart and hardly couple, so they would be paramagnetic at all but the lowest temperatures.", "The band gap is indirect, from a point near k = (0, 0.02, 0.59) to a point near k = (0.38, −0.21, 0.01). Both edges of the gap belong to the majority spin. The least direct gap within one spin lies at a point near k = (0, 0.02, 0.51). r²SCAN puts the filled 5f levels of plutonium too high and the empty ones too low, so the real gap may be much wider than r²SCAN's, as it was by 1.5 to 2 eV in our tests of three dioxides. Here k is in the reciprocal axes of the conventional cell.", "Spin–orbit coupling changes the gap by at most a third, and on average narrows the direct gaps by under a third of the least one, so the bands are taken not to be inverted by it."]}, "run_times": {"relaxation_and_ground_state": ["The learned potential PET-OMat, first guess at the structure, which DFT may not use (10 atoms): 8 s on 4 vCPUs (AMD EPYC).", "r²SCAN+rVV10 single point, 2 runs (10 atoms, spin-polarised): 87 s (4×4×4 k-mesh, light settings) and 3.0 min (3×3×3 k-mesh) on 4 vCPUs (Intel Xeon).", "r²SCAN+rVV10 single point, 11 runs (spin-polarised): from 37 s (20 atoms, 49 k-points, light settings) to 4.9 min (20 atoms, 54 k-points, light settings) on 16 vCPUs (Intel Xeon), summing to 15 min.", "r²SCAN+rVV10 relaxation, 4 runs (spin-polarised): from 81 s (10 atoms, 4×4×4 k-mesh, 2 steps) to 10 min (10 atoms, 4×4×4 k-mesh, 20 steps) on 16 vCPUs (Intel Xeon), summing to 19 min.", "r²SCAN+rVV10 single point with band energies, 4 runs (10 atoms, spin-polarised): from 56 s (50 k-points, bands at 16 k-points) to 2.6 min (128 k-points, bands at 90 k-points) on 16 vCPUs (Intel Xeon), summing to 7.0 min.", "r²SCAN+rVV10+SOC single point with band energies, 2 runs (10 atoms, 50 k-points): 2.0 min (bands at 16 k-points) and 13 min (with a search for the band edges over many further k-points) on 16 vCPUs (Intel Xeon).", "Together these used 15 vCPU-hours."]}}